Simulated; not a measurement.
{"material": "R-3m LiPb(10-11) on Pm-3m NbRh₃(100)", "family": "joints between two conductors", "design": {"substrate": "NbRh3", "film": "LiPb", "fit": 1}, "method": "One abrupt interface between two stoichiometric slabs in vacuum, at 0 K, with the film strained to the substrate. Indices are on the axes of each space group's standard setting. Each crystal was relaxed beforehand in r²SCAN+rVV10 in VASP. The learned potential PET-MAD ranked its faces and endings, and with D3 chose the arrangement, and but for magnetic metals and some other magnets set the film's thinning and inner displacements and each slab's far face, which DFT holds as they are. r²SCAN+rVV10 in our DFT code (PAW, 480 eV, dipole correction) relaxed up to 6 Å on each side of the interface, and the same atoms of each slab alone, for up to three pairs of endings. The values are those of the pair with the highest work of separation less the cost of its two cuts, which is the potential's less what the bare slabs gain in DFT.", "check_against_measurements": {"summary": "The works were compared with published values for 30 pairs. The 6 pairs of solid elements, whose values rest on estimated surface energies, were 0.27 J/m² off (root mean square), but the 24 of a metal on a carbide, nitride or boride, mostly measured as liquid drops and then raised by 28% (the median by which the solid metals' calculated surface energies exceed their liquids' measured surface tensions), were 1.3 J/m² too high on average, and their differences hardly beat predicting none (1.15 against 1.26 J/m²). The work functions of 41 faces, nearly all of elements, were 0.31 eV off, and 0.11 eV too low on average. Works between other compounds, and the distance, are unchecked. About a fifth of the library was added after this comparison: most of its magnets, ordered alloys and semimetals, every crystal of over 24 atoms, and those with Pr, Nd or a noble gas.", "properties": {"work of separation": {"bar": "missed, with an error in a change of 1.18 J/m², against a bar of 0.45 and 1.44 for predicting no change", "least_change_taken_as_resolved": "1.45 J/m²"}, "contact potential": {"bar": "missed, with an error in a change of 0.41 eV, against a bar of 0.30 and 0.82 for predicting no change", "least_change_taken_as_resolved": "0.45 eV"}}}, "warnings": ["Nothing tests how far the two crystals would react in time, or whether this interface could be grown. Other faces, endings or oxygen contents can give very different values."], "substrate": {"formula": "NbRh3", "space_group": "Pm-3m", "lattice_lengths_A": [3.86, 3.86, 3.86], "face": "(100)", "cells_in_the_ending": 1, "outer_planes_before_relaxing": "Rh₂, NbRh at 1.9 Å", "on_the_relaxed_bare_face": "each element's outermost atom lies at a depth of 0.0 Å for Rh and 1.7 Å for Nb", "bare_work_function_eV": 4.63}, "film": {"formula": "LiPb", "space_group": "R-3m", "lattice_lengths_A": [4.973, 4.973, 6.115], "face": "(10-11)", "cells_in_the_ending": 1, "outer_planes_before_relaxing": "Pb, Li at 1.8 Å", "on_the_relaxed_bare_face": "each element's outermost atom lies at a depth of 0.0 Å for Pb and 1.8 Å for Li", "note": "The lattice lengths are the unstrained crystal's, and the bare levels the strained film's.", "bare_work_function_eV": 4.07}, "fit": "5 cells of LiPb(10-11) on 4 of NbRh₃(100), with [11-2-3] along [010], in 59.6 Å² and 88 atoms; the film is strained by −1.8% and −2.1% in the plane and +3.0% along its normal", "values": {"work_of_separation_J_per_m2": 2.86, "shortest_distance_across_A": 2.69, "contact_potential_eV": -0.56}, "standard_errors": {}, "definitions": {"work_of_separation_J_per_m2": "The energy to part the interface into two relaxed slabs, with the film still strained.", "shortest_distance_across_A": "The shortest distance between an atom of the substrate and one of the film.", "contact_potential_eV": "The film's work function less the substrate's, on the bare faces that join."}, "search": ["the learned potential PET-MAD, with D3's dispersion, relaxed 32 placings of 4 pairs of endings, and has a work of separation of 2.89 J/m² for this one", "NbRh₃ ends, before relaxing and in one cell of its face, in Rh₂, NbRh at 1.9 Å", "LiPb ends, before relaxing and in one cell of its face, in Pb, Li at 1.8 Å"], "other_endings": ["in the same DFT with NbRh₃ ending in NbRh, Rh₂ at 1.9 Å, which ranks 0.23 J/m² behind: contact potential −0.86 eV and work of separation 2.61 J/m², with a bare work function of 4.93 eV for NbRh₃ and Pb–Rh nearest across (its joined cell's furthest atom, of Pb, moved 0.68 Å)", "in the same DFT with LiPb ending in Li, Pb at 1.8 Å, which ranks 0.27 J/m² behind: contact potential −1.87 eV and work of separation 2.57 J/m², with a bare work function of 2.76 eV for LiPb and Li–Rh nearest across (its joined cell's furthest atom, of Li, moved 2.16 Å; less sure, for a rearranged joined cell and a slab that may have changed form)"], "bonding": "shortest distance across 2.69 Å (Pb–Rh, the film's atom first); contacts within 1.17 times their covalent radii and 0.7 Å of both atoms' shortest: Pb–Rh 33.6 per nm² at 2.69–2.98 Å", "structure": {"cell_A": [[7.719, 0.0, 0.0], [0.0, 7.719, 0.0], [0.0, 0.0, 38.4]], "symbols": "Nb Rh Rh Rh Nb Rh Rh Rh Nb Rh Rh Rh Nb Rh Rh Rh Nb Rh Rh Rh Nb Rh Rh Rh Nb Rh Rh Rh Nb Rh Rh Rh Nb Rh Rh Rh Nb Rh Rh Rh Nb Rh Rh Rh Nb Rh Rh Rh Li Pb Li Pb Li Pb Li Pb Li Pb Li Pb Li Pb Li Pb Li Pb Li Pb Li Pb Li Pb Li Pb Li Pb Li Pb Li Pb Li Pb Li Pb Li Pb Li Pb", "substrate_atoms": 48, "positions_from_the_learned_potential_A": [[0.0, 7.72, 7.07], [1.93, 1.93, 7.02], [7.72, 1.93, 8.88], [1.93, 7.72, 8.88], [7.72, 0.0, 10.87], [1.93, 1.93, 10.83], [0.0, 1.92, 12.73], [1.92, 7.72, 12.73], [0.0, 7.72, 14.83], [1.9, 1.9, 14.65], [0.0, 1.94, 16.62], [1.94, 7.72, 16.62], [0.0, 3.86, 7.07], [1.93, 5.79, 7.02], [7.72, 5.79, 8.88], [1.93, 3.86, 8.88], [7.72, 3.86, 10.87], [1.93, 5.79, 10.83], [7.72, 5.79, 12.73], [1.93, 3.86, 12.73], [7.72, 3.86, 14.74], [1.9, 5.81, 14.65], [0.0, 5.78, 16.62], [1.93, 3.84, 16.49], [3.86, 7.72, 7.07], [5.79, 1.93, 7.02], [3.86, 1.93, 8.88], [5.79, 7.72, 8.88], [3.86, 0.0, 10.87], [5.79, 1.93, 10.83], [3.86, 1.93, 12.74], [5.79, 0.0, 12.73], [3.86, 0.01, 14.74], [5.82, 1.91, 14.65], [3.88, 1.92, 16.49], [5.78, 0.0, 16.62], [3.86, 3.86, 7.07], [5.79, 5.79, 7.02], [3.86, 5.79, 8.88], [5.79, 3.86, 8.88], [3.86, 3.86, 10.87], [5.79, 5.79, 10.83], [3.86, 5.79, 12.73], [5.79, 3.86, 12.73], [3.86, 3.86, 14.72], [5.81, 5.82, 14.65], [3.84, 5.8, 16.48], [5.8, 3.88, 16.49], [3.81, 3.8, 31.38], [1.5, 4.57, 29.81], [3.82, 3.8, 28.0], [1.5, 4.57, 26.18], [3.82, 3.79, 24.37], [1.55, 4.56, 22.62], [3.82, 3.83, 20.6], [2.1, 5.46, 18.61], [0.72, 2.26, 31.38], [6.13, 3.03, 29.81], [0.73, 2.26, 28.0], [6.13, 3.02, 26.18], [0.73, 2.25, 24.37], [6.09, 3.02, 22.59], [0.63, 2.26, 20.88], [5.63, 2.27, 18.62], [5.36, 0.71, 31.38], [3.04, 1.48, 29.81], [5.36, 0.71, 28.0], [3.04, 1.48, 26.18], [5.37, 0.7, 24.37], [3.06, 1.53, 22.61], [5.34, 0.55, 20.82], [2.26, 2.09, 18.62], [2.27, 6.89, 31.38], [7.67, 7.66, 29.81], [2.28, 6.89, 28.0], [7.68, 7.65, 26.18], [2.28, 6.88, 24.37], [7.66, 7.66, 22.65], [2.29, 7.0, 20.91], [0.0, 7.71, 18.81], [6.9, 5.34, 31.38], [4.59, 6.12, 29.81], [6.91, 5.34, 28.0], [4.59, 6.11, 26.18], [6.91, 5.34, 24.37], [4.59, 6.07, 22.61], [7.06, 5.31, 20.86], [5.45, 5.63, 18.62]], "relaxed_positions_A": [[0.0, 7.72, 7.07], [1.93, 1.93, 7.02], [7.72, 1.93, 8.88], [1.93, 7.72, 8.88], [7.72, 0.0, 10.87], [1.93, 1.93, 10.83], [0.0, 1.92, 12.73], [1.92, 7.72, 12.73], [-0.0, 7.72, 14.83], [1.91, 1.91, 14.66], [-0.0, 1.95, 16.58], [1.95, 7.72, 16.58], [0.0, 3.86, 7.07], [1.93, 5.79, 7.02], [7.72, 5.79, 8.88], [1.93, 3.86, 8.88], [7.72, 3.86, 10.87], [1.93, 5.79, 10.83], [7.72, 5.8, 12.73], [1.92, 3.86, 12.74], [7.72, 3.86, 14.73], [1.91, 5.81, 14.66], [-0.0, 5.77, 16.58], [1.93, 3.85, 16.46], [3.86, 7.72, 7.07], [5.79, 1.93, 7.02], [3.86, 1.93, 8.88], [5.79, 7.72, 8.88], [3.86, 0.0, 10.87], [5.79, 1.93, 10.83], [3.86, 1.92, 12.74], [5.8, 0.0, 12.73], [3.86, 0.0, 14.73], [5.81, 1.91, 14.66], [3.87, 1.93, 16.46], [5.77, 0.0, 16.58], [3.86, 3.86, 7.07], [5.79, 5.79, 7.02], [3.86, 5.79, 8.88], [5.79, 3.86, 8.88], [3.86, 3.86, 10.87], [5.79, 5.79, 10.83], [3.86, 5.8, 12.74], [5.79, 3.86, 12.74], [3.86, 3.86, 14.73], [5.81, 5.81, 14.66], [3.85, 5.79, 16.46], [5.79, 3.87, 16.46], [3.81, 3.8, 31.26], [1.5, 4.57, 29.69], [3.82, 3.8, 27.88], [1.5, 4.57, 26.06], [3.82, 3.79, 24.25], [1.55, 4.55, 22.66], [3.82, 3.82, 20.71], [2.11, 5.51, 18.57], [0.73, 2.26, 31.26], [6.13, 3.03, 29.69], [0.73, 2.26, 27.88], [6.13, 3.02, 26.06], [0.74, 2.25, 24.25], [6.09, 3.02, 22.64], [0.64, 2.25, 20.96], [5.61, 2.2, 18.58], [5.36, 0.71, 31.26], [3.04, 1.49, 29.69], [5.36, 0.71, 27.88], [3.05, 1.48, 26.06], [5.37, 0.7, 24.25], [3.07, 1.52, 22.65], [5.36, 0.57, 20.91], [2.2, 2.11, 18.57], [2.27, 6.89, 31.26], [7.67, 7.66, 29.69], [2.28, 6.89, 27.88], [7.68, 7.65, 26.06], [2.28, 6.88, 24.25], [7.68, 7.65, 22.72], [2.27, 6.98, 20.99], [0.0, 7.71, 18.83], [6.9, 5.34, 31.26], [4.59, 6.12, 29.69], [6.91, 5.34, 27.88], [4.59, 6.11, 26.06], [6.91, 5.34, 24.25], [4.6, 6.06, 22.65], [7.04, 5.33, 20.95], [5.51, 5.61, 18.57]], "largest_force_eV_per_A": 0.034}, "run_times": ["structure search with the learned potential PET-MAD and D3 (88 atoms): 169 s on 16 vCPUs (AMD EPYC).", "r²SCAN+rVV10 relaxation of a slab in our DFT code, 7 runs (40 to 88 atoms): 27 to 147 s each on 16 vCPUs (AMD EPYC).", "r²SCAN+rVV10 single point of a slab in our DFT code, 7 runs (40 to 88 atoms): 16 to 186 s each on 16 vCPUs (AMD EPYC)."]}